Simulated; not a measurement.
{"material": "amorphous SiO₂/largely crystalline HfO₂ with an oxide layer of 75% V and 25% Lu", "family": "dipole layers between amorphous silica and largely crystalline hafnia", "design": {"dopant": "Lu", "codopant": "V", "share": 75}, "added_cations_1e14_per_cm2": {"Lu": 1.81, "V": 5.44}, "method": "Learned potentials made this structure. NEP89 quenched the two films, and PET-MAD relaxed them, and then, with every mass set to 25 u, melted the middle of the stack at 5000 K, held it at 3200 K for 4.5 ps, cooled it to 1400 K in 9 ps and then to 100 K, and relaxed it. r²SCAN at 500 eV (PAW, Γ point, dipole correction) then relaxed it for up to 12 steps, towards 0.12 eV/Å. Atoms tagged 0 stayed where the potentials put them, and those tagged 2 moved as one body. The undoped stacks' and crystalline oxides' values were calculated beforehand in the DFT code, with the same PAW files. A threshold shift is the vacuum step of a blank, which is the same stack with a layer of HfO₂, less this stack's.", "check_against_measurements": "This method missed its check: for six elements, differences between mean shifts were 0.32 V off, where 0.25 was allowed and predicting no change gives 0.44. That supports a large change's direction, and not its size. The other quantities are unchecked. No measured shift was compared for Lu. No measured shift was compared for V.", "limits": "There is no silicon channel, gate metal or fixed charge, and the layer was put at the interface by hand. The potentials have no explicit long-range electrostatics. PET-MAD's energies favour large dipoles more than r²SCAN's do, so it probably exaggerates differences between layers. The slab's free faces can set its gap. The melt's height is fixed by an assumed volume for each oxide, which the added thickness mostly repeats.", "note": "This is one small glass. Its step scatters from glass to glass by 0.6 to 1.2 V, depending on the layer, so only the mean of many is a prediction. A state's shares are as the DFT code divides it among the atoms, and another division would give other shares.", "zero_of_the_shifts": "The blank only adds HfO₂ to HfO₂, which should shift nothing, yet its vacuum step lies 0.26 ± 0.05 V from that of the stack with no layer, for an unknown cause. So the zero of these shifts is unsure by about that much, and those from the blank were mostly more negative than the measured ones. This layer's mean shift is negative from the blank and positive from the stack with no layer, so the calculation doesn't show which way it moves a threshold.", "threshold_shift_of_all_cells_V": {"mean": -0.112, "standard_error": 0.066, "cells": 127, "mean_from_the_stack_with_no_layer": 0.15}, "r2SCAN": {"vacuum_step_hafnia_less_silica_eV": -0.733, "slab_gap_eV": 1.899, "highest_filled_state_shares": {"O": 0.93, "Si": 0.0, "Hf": 0.03, "V": 0.0, "Lu": 0.03}, "lowest_empty_state_shares": {"O": 0.26, "Si": 0.03, "Hf": 0.0, "V": 0.72, "Lu": 0.0}, "threshold_shift_V": -1.172, "largest_force_left_eV_per_angstrom": 0.104, "dopants": {"Lu": {"effective_coordination_number": 4.5, "oxygen_bond_angstrom": 2.125, "share_of_its_oxygens_on_Si": 0.0, "share_of_its_oxygens_on_Hf": 0.5}, "V": {"effective_coordination_number": 3.85, "oxygen_bond_angstrom": 1.712, "share_of_its_oxygens_on_Si": 0.19, "share_of_its_oxygens_on_Hf": 0.38}}, "Si_O_Si_bridges": 44, "oxygens_on_one_Si": 9, "O_O_bonds": 0}, "structure_from_the_learned_potentials": {"cell_angstrom": [10.5, 10.5, 30.0], "elements": "O O O O O Si O Si O O O O Si O Si O Si O Si O O O O Si O Si Si Si O Si O O O Si O Si Si O Si Si O O Si O O Si O Si O O O O O O O Si Si O O O O Si O O O O O O Si O O Si O Hf O O O O Hf Hf O O Hf O O Hf O O Hf O Hf O O O O O Hf O Hf O O O O O O O Hf O O O Hf Hf Hf O O Hf O Hf Hf O O O Hf Hf Hf O O O O O O Hf Hf Hf O O Hf O O O O O O Hf O O O O O O O O O O O O V V O O O Lu O O V V Lu O V V", "tags": "00010111010101100110000000010110111000000010110111001100010111111011110112222121121122112121222212112222122121122112121222111122211211121111121211111111111111111111111111", "positions_angstrom": [[1.98, 3.914, 7.99], [7.871, 2.614, 8.107], [5.545, 5.747, 6.612], [2.164, 6.719, 10.34], [4.013, 0.08, 6.031], [1.575, 0.73, 12.311], [3.102, 3.207, 10.49], [1.196, 5.822, 11.31], [9.98, 6.447, 5.23], [6.998, 3.086, 12.704], [4.756, 4.007, 8.379], [5.245, 9.309, 12.468], [0.583, 4.335, 8.719], [6.656, 9.468, 10.3], [3.683, 9.229, 12.048], [0.914, 9.46, 8.969], [7.845, 2.907, 6.492], [1.855, 2.259, 12.748], [2.14, 10.381, 9.572], [8.814, 4.104, 5.971], [8.344, 1.584, 5.657], [6.611, 7.559, 8.289], [1.002, 4.284, 5.576], [5.262, 9.753, 6.648], [1.362, 9.98, 6.455], [8.335, 0.04, 6.179], [10.143, 5.045, 6.07], [5.594, 2.67, 12.018], [5.351, 8.254, 6.024], [3.7, 6.838, 10.822], [6.988, 2.352, 18.956], [2.798, 0.661, 8.283], [9.386, 2.422, 12.873], [6.384, 10.19, 11.742], [2.729, 10.232, 12.88], [9.176, 7.733, 5.868], [5.084, 4.227, 6.81], [10.095, 8.07, 7.165], [2.203, 3.553, 6.402], [0.196, 9.522, 7.52], [6.27, 3.27, 6.242], [4.989, 9.603, 8.234], [2.022, 6.135, 20.051], [9.394, 0.018, 7.434], [8.38, 1.695, 10.594], [4.435, 3.997, 9.932], [2.123, 1.965, 6.096], [2.796, 3.411, 12.104], [0.079, 6.632, 12.121], [5.727, 3.268, 10.528], [6.756, 10.362, 6.519], [8.835, 9.25, 5.25], [0.619, 6.781, 14.803], [3.471, 7.628, 12.233], [10.26, 2.956, 8.892], [2.582, 0.539, 6.684], [6.294, 7.138, 6.741], [3.282, 9.643, 10.482], [7.734, 7.048, 6.06], [4.711, 7.667, 9.926], [8.516, 4.031, 10.576], [8.306, 2.922, 11.754], [4.382, 5.389, 10.754], [2.071, 4.849, 12.322], [0.215, 0.093, 12.962], [10.331, 5.324, 7.672], [1.416, 0.798, 10.701], [0.55, 4.874, 10.204], [8.752, 2.806, 9.431], [3.62, 6.206, 14.953], [3.7, 4.014, 5.993], [5.785, 8.604, 9.225], [5.203, 7.882, 20.964], [1.789, 7.338, 23.243], [5.286, 0.655, 24.77], [0.038, 0.968, 22.944], [5.285, 3.462, 24.708], [1.505, 4.851, 16.652], [8.789, 2.088, 23.238], [5.542, 2.916, 17.436], [3.23, 5.104, 19.421], [1.786, 0.655, 24.765], [3.65, 3.622, 20.71], [3.985, 10.12, 19.161], [5.29, 8.715, 24.716], [5.29, 7.339, 23.247], [6.768, 3.471, 16.08], [8.694, 9.99, 21.026], [3.539, 10.003, 24.342], [1.811, 4.952, 21.273], [0.04, 10.005, 24.34], [10.044, 9.093, 16.313], [3.538, 0.969, 22.95], [8.789, 5.902, 24.768], [5.284, 5.901, 24.77], [7.042, 8.747, 22.765], [2.484, 1.101, 19.13], [0.038, 6.221, 22.948], [5.059, 6.245, 19.244], [8.801, 2.342, 21.063], [1.787, 5.901, 24.763], [3.538, 6.222, 22.948], [1.785, 3.462, 24.703], [7.038, 6.223, 22.955], [9.01, 0.707, 14.925], [3.532, 3.491, 22.753], [0.036, 4.751, 24.332], [1.694, 10.094, 20.44], [0.038, 8.742, 22.762], [9.258, 4.807, 17.548], [10.435, 9.033, 20.639], [3.534, 4.752, 24.334], [5.287, 2.087, 23.241], [8.786, 4.763, 20.311], [0.567, 5.71, 19.364], [7.04, 10.005, 24.346], [8.438, 7.024, 17.043], [1.787, 2.087, 23.234], [5.554, 9.782, 17.56], [1.792, 8.713, 24.712], [8.787, 3.463, 24.706], [0.033, 3.493, 22.749], [0.136, 3.891, 20.661], [7.182, 8.515, 20.662], [8.21, 0.951, 19.698], [8.682, 7.913, 14.328], [7.036, 3.496, 22.755], [7.038, 0.972, 22.956], [8.79, 8.714, 24.72], [5.348, 2.45, 21.167], [6.792, 9.928, 19.256], [7.036, 4.752, 24.339], [6.874, 3.778, 20.503], [3.332, 8.847, 20.582], [5.307, 5.042, 20.974], [8.793, 0.656, 24.767], [9.08, 6.441, 19.024], [1.894, 2.347, 20.964], [0.57, 3.04, 18.819], [5.374, 7.724, 17.78], [8.934, 7.463, 21.136], [3.547, 8.745, 22.76], [1.867, 0.768, 17.382], [8.79, 7.341, 23.248], [7.34, 9.508, 16.51], [7.764, 10.384, 12.596], [5.592, 1.095, 11.726], [10.314, 2.76, 16.243], [4.113, 5.863, 17.28], [9.757, 0.56, 18.686], [10.058, 8.166, 18.969], [6.064, 4.606, 18.642], [5.267, 1.054, 16.93], [3.819, 2.562, 18.938], [6.269, 6.675, 15.406], [3.07, 7.353, 19.317], [9.138, 0.734, 13.326], [9.9, 6.657, 13.807], [9.091, 5.206, 14.17], [7.126, 6.908, 19.473], [4.28, 3.22, 12.793], [7.806, 5.167, 15.842], [1.622, 7.514, 21.116], [4.631, 8.87, 15.762], [3.188, 5.032, 16.133], [0.205, 3.898, 17.349], [10.445, 0.623, 16.763], [3.942, 3.567, 16.056], [4.843, 7.237, 16.037], [8.566, 8.425, 16.038]]}, "structure_after_r2SCAN": {"cell_angstrom": [10.5, 10.5, 30.0], "elements": "O O O O O Si O Si O O O O Si O Si O Si O Si O O O O Si O Si Si Si O Si O O O Si O Si Si O Si Si O O Si O O Si O Si O O O O O O O Si Si O O O O Si O O O O O O Si O O Si O Hf O O O O Hf Hf O O Hf O O Hf O O Hf O Hf O O O O O Hf O Hf O O O O O O O Hf O O O Hf Hf Hf O O Hf O Hf Hf O O O Hf Hf Hf O O O O O O Hf Hf Hf O O Hf O O O O O O Hf O O O O O O O O O O O O V V O O O Lu O O V V Lu O V V", "tags": "00010111010101100110000000010110111000000010110111001100010111111011110112222121121122112121222212112222122121122112121222111122211211121111121211111111111111111111111111", "positions_angstrom": [[1.98, 3.914, 7.99], [7.871, 2.614, 8.107], [5.545, 5.747, 6.612], [2.284, 6.596, 10.264], [4.013, 0.08, 6.031], [1.626, 0.698, 12.306], [3.11, 3.212, 10.479], [1.271, 5.798, 11.279], [9.98, 6.447, 5.23], [7.005, 3.067, 12.689], [4.756, 4.007, 8.379], [5.278, 9.192, 12.426], [0.583, 4.335, 8.719], [6.691, 9.485, 10.285], [3.706, 9.173, 12.024], [0.914, 9.46, 8.969], [7.845, 2.907, 6.492], [1.87, 2.232, 12.748], [2.155, 10.36, 9.568], [8.814, 4.104, 5.971], [8.344, 1.584, 5.657], [6.611, 7.559, 8.289], [1.002, 4.284, 5.576], [5.262, 9.753, 6.648], [1.362, 9.98, 6.455], [8.335, 0.04, 6.179], [10.143, 5.045, 6.07], [5.611, 2.6, 12.028], [5.351, 8.254, 6.024], [3.787, 6.773, 10.83], [7.256, 2.036, 19.02], [2.798, 0.661, 8.283], [9.352, 2.302, 12.924], [6.425, 10.116, 11.771], [2.803, 10.221, 12.864], [9.176, 7.733, 5.868], [5.084, 4.227, 6.81], [10.095, 8.07, 7.165], [2.203, 3.553, 6.402], [0.196, 9.522, 7.52], [6.27, 3.27, 6.242], [4.989, 9.603, 8.234], [2.3, 5.791, 20.101], [9.394, 0.018, 7.434], [8.406, 1.646, 10.586], [4.476, 3.955, 9.939], [2.123, 1.965, 6.096], [2.815, 3.378, 12.094], [0.221, 6.672, 12.112], [5.719, 3.118, 10.501], [6.756, 10.362, 6.519], [8.835, 9.25, 5.25], [0.779, 6.579, 14.818], [3.45, 7.577, 12.215], [10.26, 2.956, 8.892], [2.582, 0.539, 6.684], [6.294, 7.138, 6.741], [3.29, 9.596, 10.462], [7.734, 7.048, 6.06], [4.783, 7.656, 9.972], [8.536, 3.978, 10.61], [8.324, 2.847, 11.772], [4.517, 5.34, 10.785], [2.11, 4.819, 12.31], [0.277, 0.031, 12.942], [10.331, 5.324, 7.672], [1.458, 0.789, 10.699], [0.539, 4.878, 10.202], [8.758, 2.779, 9.438], [3.911, 5.905, 15.009], [3.7, 4.014, 5.993], [5.808, 8.613, 9.229], [5.479, 7.56, 21.006], [2.066, 6.988, 23.302], [5.564, 0.304, 24.83], [0.316, 0.618, 23.004], [5.563, 3.112, 24.768], [1.784, 4.643, 16.724], [9.067, 1.737, 23.298], [5.841, 2.594, 17.492], [3.513, 4.767, 19.478], [2.064, 0.305, 24.825], [3.929, 3.279, 20.765], [4.254, 9.788, 19.219], [5.567, 8.365, 24.776], [5.567, 6.989, 23.307], [7.056, 3.176, 16.13], [8.987, 9.656, 21.058], [3.817, 9.653, 24.402], [2.086, 4.608, 21.329], [0.318, 9.655, 24.4], [10.3, 8.846, 16.37], [3.815, 0.619, 23.01], [9.066, 5.552, 24.828], [5.561, 5.551, 24.83], [7.32, 8.397, 22.825], [2.739, 0.761, 19.195], [0.316, 5.871, 23.008], [5.346, 5.925, 19.307], [9.078, 1.999, 21.116], [2.064, 5.551, 24.823], [3.815, 5.872, 23.008], [2.062, 3.112, 24.763], [7.315, 5.872, 23.015], [9.145, 0.531, 14.978], [3.809, 3.141, 22.813], [0.313, 4.401, 24.392], [1.966, 9.741, 20.49], [0.315, 8.392, 22.822], [9.528, 4.482, 17.575], [10.716, 8.673, 20.715], [3.812, 4.402, 24.394], [5.564, 1.737, 23.301], [9.069, 4.424, 20.358], [0.844, 5.367, 19.413], [7.317, 9.655, 24.406], [8.717, 6.728, 17.08], [2.064, 1.736, 23.294], [5.777, 9.478, 17.659], [2.069, 8.363, 24.771], [9.064, 3.113, 24.766], [0.311, 3.143, 22.809], [0.414, 3.549, 20.724], [7.462, 8.188, 20.718], [8.48, 0.62, 19.739], [8.889, 7.765, 14.359], [7.314, 3.146, 22.815], [7.316, 0.622, 23.016], [9.067, 8.364, 24.78], [5.628, 2.102, 21.223], [7.048, 9.606, 19.329], [7.314, 4.402, 24.399], [7.156, 3.444, 20.57], [3.609, 8.502, 20.641], [5.591, 4.705, 21.037], [9.07, 0.306, 24.827], [9.357, 6.114, 19.069], [2.154, 2.002, 21.014], [0.857, 2.743, 18.846], [5.694, 7.405, 17.849], [9.219, 7.125, 21.193], [3.824, 8.395, 22.82], [2.149, 0.424, 17.437], [9.067, 6.991, 23.308], [7.595, 9.215, 16.602], [7.809, 10.279, 12.631], [5.63, 1.015, 11.834], [10.699, 2.504, 16.232], [4.377, 5.593, 17.351], [9.998, 0.307, 18.671], [10.332, 7.834, 19.027], [6.335, 4.288, 18.694], [5.576, 0.738, 16.97], [4.082, 2.209, 19.004], [6.543, 6.407, 15.462], [3.341, 7.021, 19.379], [9.191, 0.607, 13.377], [10.064, 6.51, 13.806], [9.24, 5.045, 14.106], [7.412, 6.58, 19.543], [4.296, 3.171, 12.779], [8.081, 4.885, 15.881], [1.898, 7.161, 21.174], [4.842, 8.566, 15.875], [3.464, 4.748, 16.198], [0.509, 3.624, 17.393], [10.735, 0.365, 16.771], [4.206, 3.274, 16.153], [5.112, 6.936, 16.118], [8.82, 8.164, 16.107]]}, "run_times": ["melt and quench of 2 cells with the learned potential PET-MAD, 64 runs (170 atoms): 2,165 to 5,495 s each on 4 vCPUs (AMD EPYC, Intel Xeon).", "r²SCAN relaxation, 128 runs (170 atoms): 115 to 897 s each on 16 vCPUs (AMD EPYC, Intel Xeon).", "HSE06 single point, 4 runs (170 atoms): 672 to 1,406 s each on 16 vCPUs (AMD EPYC, Intel Xeon)."]}